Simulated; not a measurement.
{"formula": "Y2ScIr2", "space_group": "C2/m", "property": "plasma frequency and Fermi velocity", "method": {"name": "r²SCAN", "program": "The DFT code and BoltzTraP2 26.3.1", "known_error": "In our tests on 28 metals, its plasma frequencies missed the measured ones by 13% in the median and were mostly too high, most of all in the magnets Fe and FeSn, at 1.7 and 2.6 times the measured."}, "notes": ["BoltzTraP2 interpolated the bands from 2220 irreducible k-points. The sums over the Fermi surface are at 300 K, without spin–orbit coupling. The plasma frequency is Drude's, unscreened. All electrons are taken to have one mean free path λ, which isn't calculated. Correlations that make electrons heavier are left out."], "structure": {"cell": {"a": 11.438, "b": 4.196, "c": 10.36, "beta": 118.41}, "sites": [["Y", "4i", 0.0242, 0, 0.1919], ["Y", "4i", 0.1816, 0, 0.5962], ["Sc", "4i", 0.2901, 0, 0.1277], ["Ir", "4i", 0.3641, 0, 0.9174], ["Ir", "4i", 0.4705, 0, 0.6075]], "relaxed_in": "r²SCAN", "starting_structure": "a calculated one from the Alexandria database"}, "values": {"plasma_frequency_eV": 2.12, "rms_fermi_velocity_1e5_m_per_s": 2.79, "resistivity_times_mean_free_path_1e-16_ohm_m2": 33.8, "lowest_plasma_frequency_eV": 1.67, "highest_plasma_frequency_eV": 2.44, "resistivity_times_mean_free_path_along_best_axis_1e-16_ohm_m2": 28.3, "resistivity_times_mean_free_path_along_worst_axis_1e-16_ohm_m2": 51.8}, "ground_state": {"method": "r²SCAN", "program": "dft", "energy_above_hull_meV_per_atom": 57, "magnetic_order": "none"}, "notes_on_the_results": {"notes": ["The plasma frequency is 2.44 eV at 4° from a, 2.17 along b and 1.67 at 4° from the normal to the ab plane, with a root mean square of 2.12. On their own k-mesh, these sums have 0.48 states per eV and atom at the Fermi level.", "The resistivity times λ is 28.3 × 10⁻¹⁶ Ω m² at 5° from a, 29.4 along b and 51.8 at 5° from the normal to the ab plane, with a harmonic mean of 33.8."]}, "run_times": {"this_property": ["r²SCAN single point with band energies, 8 runs (10 atoms, 240 k-points): from 13 s (bands at 111 k-points) to 47 s (bands at 1,110 k-points) on 16 vCPUs (AMD EPYC), summing to 3.7 min.", "BoltzTraP2, band interpolation and Boltzmann transport, 4 runs (10 atoms, 6 bands): from 3 s (111 irreducible k-points) to 28 s (2,220 irreducible k-points) on 4 vCPUs (AMD EPYC), summing to 39 s.", "Together these used 62 vCPU-minutes."]}}